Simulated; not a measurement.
{"material": "amorphous SiO₂/largely crystalline HfO₂ with an oxide layer of 75% Pb and 25% V", "family": "dipole layers between amorphous silica and largely crystalline hafnia", "design": {"dopant": "Pb", "codopant": "V", "share": 25}, "added_cations_1e14_per_cm2": {"Pb": 5.44, "V": 1.81}, "method": "Learned potentials made this structure. NEP89 quenched the two films, and PET-MAD relaxed them, and then, with every mass set to 25 u, melted the middle of the stack at 5000 K, held it at 3200 K for 4.5 ps, cooled it to 1400 K in 9 ps and then to 100 K, and relaxed it. r²SCAN at 500 eV (PAW, Γ point, dipole correction) then relaxed it for up to 12 steps, towards 0.12 eV/Å. Atoms tagged 0 stayed where the potentials put them, and those tagged 2 moved as one body. The undoped stacks' and crystalline oxides' values were calculated beforehand in the DFT code, with the same PAW files. A threshold shift is the vacuum step of a blank, which is the same stack with a layer of HfO₂, less this stack's.", "check_against_measurements": "This method missed its check: for six elements, differences between mean shifts were 0.32 V off, where 0.25 was allowed and predicting no change gives 0.44. That supports a large change's direction, and not its size. The other quantities are unchecked. No measured shift was compared for Pb. No measured shift was compared for V.", "limits": "There is no silicon channel, gate metal or fixed charge, and the layer was put at the interface by hand. The potentials have no explicit long-range electrostatics. PET-MAD's energies favour large dipoles more than r²SCAN's do, so it probably exaggerates differences between layers. The slab's free faces can set its gap. The melt's height is fixed by an assumed volume for each oxide, which the added thickness mostly repeats.", "note": "This is one small glass. Its step scatters from glass to glass by 0.6 to 1.2 V, depending on the layer, so only the mean of many is a prediction. A state's shares are as the DFT code divides it among the atoms, and another division would give other shares.", "zero_of_the_shifts": "The blank only adds HfO₂ to HfO₂, which should shift nothing, yet its vacuum step lies 0.26 ± 0.05 V from that of the stack with no layer, for an unknown cause. So the zero of these shifts is unsure by about that much, and those from the blank were mostly more negative than the measured ones.", "threshold_shift_of_all_cells_V": {"mean": -0.784, "standard_error": 0.07, "cells": 127, "mean_from_the_stack_with_no_layer": -0.523}, "r2SCAN": {"vacuum_step_hafnia_less_silica_eV": -0.906, "slab_gap_eV": 1.758, "highest_filled_state_shares": {"O": 0.72, "Si": 0.01, "Hf": 0.02, "Pb": 0.25, "V": 0.0}, "lowest_empty_state_shares": {"O": 0.25, "Si": 0.0, "Hf": 0.03, "Pb": 0.01, "V": 0.71}, "threshold_shift_V": -0.771, "largest_force_left_eV_per_angstrom": 0.096, "dopants": {"Pb": {"effective_coordination_number": 3.36, "oxygen_bond_angstrom": 2.356, "share_of_its_oxygens_on_Si": 0.5, "share_of_its_oxygens_on_Hf": 0.35}, "V": {"effective_coordination_number": 3.77, "oxygen_bond_angstrom": 1.723, "share_of_its_oxygens_on_Si": 0.0, "share_of_its_oxygens_on_Hf": 0.5}}, "Si_O_Si_bridges": 42, "oxygens_on_one_Si": 12, "O_O_bonds": 0}, "structure_from_the_learned_potentials": {"cell_angstrom": [10.5, 10.5, 30.0], "elements": "O O O O Si O O Si Si Si O O Si O O O O Si Si O O O O O Si Si O Si O O O O O Si Si Si O Si Si Si Si O O O O O O Si O O O O O O O O O O Si Si Si O O Si O O Si O O O Si O O O Hf O O Hf O O O Hf O O Hf O Hf Hf O O O O Hf Hf Hf O O O Hf Hf O O O O O O O Hf Hf Hf Hf O O Hf Hf O O O O Hf O O Hf Hf O Hf O Hf O O O Hf O O O O O O Hf O O O O O O O Pb V Pb Pb O O O Pb O O V O O Pb O Pb O", "tags": "0100101111100111011011101001101010000000011100100110101000010000011011102121121212222122211211122112222222111111122211111211211212121212222212111111111111111111111", "positions_angstrom": [[6.782, 2.084, 7.568], [1.12, 4.497, 10.591], [2.41, 1.189, 8.366], [6.141, 0.869, 5.329], [1.489, 4.171, 12.163], [6.708, 7.78, 6.597], [5.48, 7.01, 12.538], [10.041, 10.263, 11.293], [10.231, 4.937, 9.844], [5.664, 7.309, 14.142], [5.619, 10.099, 12.066], [4.824, 8.987, 5.45], [7.979, 6.825, 7.015], [5.131, 2.185, 12.043], [4.81, 6.14, 9.952], [9.034, 3.969, 10.239], [10.348, 5.186, 8.25], [2.346, 0.274, 9.772], [8.67, 7.481, 9.985], [9.706, 1.882, 7.971], [1.053, 0.203, 10.78], [6.965, 0.877, 13.942], [9.879, 6.46, 10.458], [5.014, 4.557, 7.766], [5.107, 0.82, 11.174], [10.426, 5.354, 6.635], [1.465, 5.712, 6.183], [4.44, 3.851, 17.46], [2.319, 9.242, 9.256], [2.702, 5.34, 8.461], [9.665, 6.61, 14.334], [10.083, 3.88, 6.078], [4.076, 10.105, 19.278], [9.359, 0.531, 8.805], [7.016, 2.098, 5.956], [4.957, 0.007, 6.057], [5.346, 5.989, 5.507], [6.513, 0.741, 8.425], [1.21, 9.049, 8.089], [5.143, 7.518, 6.117], [9.977, 2.309, 6.424], [7.28, 6.874, 10.632], [9.279, 8.857, 10.712], [0.479, 3.007, 12.686], [9.336, 6.486, 6.14], [7.905, 10.429, 8.444], [3.6, 0.608, 10.673], [2.366, 6.455, 7.334], [0.948, 1.643, 6.09], [6.419, 8.769, 14.248], [6.082, 1.074, 9.921], [7.331, 5.355, 7.204], [6.514, 6.247, 15.022], [8.602, 1.874, 5.616], [4.075, 3.599, 10.022], [1.222, 7.476, 7.879], [6.362, 3.542, 5.555], [3.753, 7.246, 6.98], [2.174, 0.802, 6.77], [5.879, 6.206, 11.201], [5.979, 4.816, 6.485], [10.334, 9.829, 8.364], [5.356, 10.391, 7.654], [4.13, 4.898, 9.082], [1.809, 9.721, 6.741], [1.423, 5.551, 12.999], [4.512, 3.595, 11.594], [3.577, 0.885, 5.949], [9.243, 0.911, 10.392], [5.777, 4.64, 11.749], [5.89, 10.232, 13.687], [8.545, 7.534, 8.335], [7.603, 5.629, 22.845], [8.338, 4.405, 19.54], [2.351, 6.748, 23.142], [2.613, 4.3, 20.518], [1.171, 6.83, 16.359], [9.353, 1.496, 23.143], [2.31, 6.972, 21.024], [7.601, 8.155, 22.653], [9.415, 2.18, 20.966], [4.101, 4.164, 24.242], [4.093, 2.908, 22.658], [5.852, 8.121, 24.604], [2.351, 1.499, 23.143], [9.428, 6.858, 20.932], [5.853, 6.747, 23.136], [4.1, 9.413, 24.239], [2.354, 5.314, 24.671], [2.196, 9.535, 20.942], [10.404, 9.137, 16.406], [0.598, 8.154, 22.655], [6.756, 6.4, 17.05], [2.242, 5.821, 19.23], [5.786, 0.735, 18.861], [5.854, 5.312, 24.665], [0.599, 2.905, 22.66], [0.927, 9.575, 18.757], [4.512, 9.245, 16.114], [5.852, 1.497, 23.141], [9.352, 2.869, 24.613], [2.349, 8.121, 24.611], [5.851, 0.061, 24.668], [2.352, 0.063, 24.669], [4.101, 0.382, 22.849], [7.601, 2.905, 22.657], [9.176, 1.532, 15.944], [9.358, 5.912, 19.065], [7.511, 2.973, 20.503], [0.73, 3.028, 20.457], [3.974, 8.29, 20.47], [5.763, 7.437, 20.987], [4.456, 2.633, 18.638], [0.601, 9.41, 24.24], [7.602, 9.409, 24.238], [9.352, 0.06, 24.67], [0.385, 4.443, 15.482], [2.412, 1.771, 20.992], [5.922, 4.287, 20.756], [2.271, 0.397, 19.511], [0.466, 4.653, 19.293], [7.602, 0.38, 22.851], [4.337, 3.272, 20.659], [7.62, 8.278, 20.488], [9.351, 8.118, 24.608], [0.479, 8.418, 20.561], [0.896, 1.802, 18.899], [7.603, 4.163, 24.238], [7.754, 7.165, 18.799], [9.351, 5.312, 24.667], [6.748, 9.745, 19.613], [0.602, 4.161, 24.244], [5.733, 1.663, 20.92], [5.851, 2.872, 24.609], [3.53, 7.319, 18.852], [0.602, 0.378, 22.85], [0.604, 5.627, 22.851], [2.35, 2.872, 24.615], [9.354, 6.746, 23.138], [4.093, 8.157, 22.655], [0.614, 7.193, 18.809], [4.101, 5.631, 22.85], [9.335, 9.426, 20.593], [3.108, 4.77, 17.747], [5.743, 4.831, 17.652], [3.106, 3.808, 12.385], [9.349, 0.688, 18.053], [1.122, 8.499, 17.236], [0.441, 7.423, 12.71], [6.92, 2.132, 15.705], [2.56, 9.275, 16.698], [4.31, 3.368, 15.945], [4.198, 7.525, 14.834], [0.357, 1.192, 14.586], [8.913, 5.845, 16.958], [4.484, 10.392, 14.475], [10.24, 5.911, 15.754], [5.62, 0.317, 16.932], [7.409, 1.918, 18.768], [2.971, 5.183, 15.185], [5.715, 8.0, 17.074], [8.752, 2.815, 12.022], [9.903, 10.432, 12.847]]}, "structure_after_r2SCAN": {"cell_angstrom": [10.5, 10.5, 30.0], "elements": "O O O O Si O O Si Si Si O O Si O O O O Si Si O O O O O Si Si O Si O O O O O Si Si Si O Si Si Si Si O O O O O O Si O O O O O O O O O O Si Si Si O O Si O O Si O O O Si O O O Hf O O Hf O O O Hf O O Hf O Hf Hf O O O O Hf Hf Hf O O O Hf Hf O O O O O O O Hf Hf Hf Hf O O Hf Hf O O O O Hf O O Hf Hf O Hf O Hf O O O Hf O O O O O O Hf O O O O O O O Pb V Pb Pb O O O Pb O O V O O Pb O Pb O", "tags": "0100101111100111011011101001101010000000011100100110101000010000011011102121121212222122211211122112222222111111122211111211211212121212222212111111111111111111111", "positions_angstrom": [[6.782, 2.084, 7.568], [1.139, 4.498, 10.562], [2.41, 1.189, 8.366], [6.141, 0.869, 5.329], [1.517, 4.199, 12.139], [6.708, 7.78, 6.597], [5.424, 6.992, 12.487], [10.052, 10.28, 11.282], [10.242, 4.941, 9.841], [5.767, 7.445, 14.034], [5.756, 10.119, 11.93], [4.824, 8.987, 5.45], [7.979, 6.825, 7.015], [5.117, 2.188, 12.049], [4.82, 6.139, 9.931], [9.036, 3.99, 10.234], [10.348, 5.186, 8.25], [2.359, 0.275, 9.769], [8.687, 7.485, 9.984], [9.706, 1.882, 7.971], [1.062, 0.223, 10.76], [7.294, 0.893, 13.712], [9.908, 6.475, 10.438], [5.014, 4.557, 7.766], [5.129, 0.85, 11.142], [10.426, 5.354, 6.635], [1.465, 5.712, 6.183], [4.38, 4.144, 17.331], [2.326, 9.243, 9.249], [2.702, 5.34, 8.461], [9.799, 6.933, 14.202], [10.083, 3.88, 6.078], [4.052, 10.513, 19.081], [9.359, 0.531, 8.805], [7.016, 2.098, 5.956], [4.957, 0.007, 6.057], [5.346, 5.989, 5.507], [6.513, 0.741, 8.425], [1.21, 9.049, 8.089], [5.143, 7.518, 6.117], [9.977, 2.309, 6.424], [7.301, 6.871, 10.628], [9.29, 8.866, 10.7], [0.523, 3.04, 12.679], [9.336, 6.486, 6.14], [7.905, 10.429, 8.444], [3.621, 0.586, 10.67], [2.366, 6.455, 7.334], [0.948, 1.643, 6.09], [6.758, 8.742, 13.905], [6.07, 1.175, 9.882], [7.331, 5.355, 7.204], [6.524, 6.348, 14.957], [8.602, 1.874, 5.616], [4.082, 3.596, 10.016], [1.222, 7.476, 7.879], [6.362, 3.542, 5.555], [3.753, 7.246, 6.98], [2.174, 0.802, 6.77], [5.895, 6.202, 11.173], [5.979, 4.816, 6.485], [10.334, 9.829, 8.364], [5.356, 10.391, 7.654], [4.13, 4.898, 9.082], [1.809, 9.721, 6.741], [1.436, 5.6, 12.929], [4.535, 3.61, 11.584], [3.577, 0.885, 5.949], [9.249, 0.918, 10.39], [5.822, 4.63, 11.71], [6.225, 10.232, 13.506], [8.545, 7.534, 8.335], [7.574, 6.132, 22.695], [8.363, 4.849, 19.423], [2.322, 7.251, 22.992], [2.595, 4.786, 20.393], [1.209, 7.192, 16.283], [9.324, 1.999, 22.993], [2.296, 7.457, 20.852], [7.572, 8.658, 22.503], [9.388, 2.626, 20.82], [4.072, 4.667, 24.092], [4.064, 3.41, 22.509], [5.822, 8.623, 24.455], [2.322, 2.002, 22.993], [9.426, 7.326, 20.794], [5.824, 7.249, 22.987], [4.071, 9.916, 24.09], [2.325, 5.817, 24.522], [2.188, 10.04, 20.788], [10.426, 9.512, 16.237], [0.569, 8.657, 22.506], [6.796, 6.614, 16.953], [2.24, 6.269, 19.07], [5.77, 1.162, 18.743], [5.825, 5.815, 24.515], [0.57, 3.408, 22.511], [0.985, 10.035, 18.563], [4.592, 9.512, 16.068], [5.823, 2.0, 22.992], [9.323, 3.372, 24.463], [2.32, 8.624, 24.461], [5.822, 0.564, 24.518], [2.323, 0.566, 24.519], [4.072, 0.885, 22.7], [7.572, 3.407, 22.508], [9.132, 1.773, 15.838], [9.373, 6.37, 18.952], [7.479, 3.435, 20.355], [0.697, 3.492, 20.31], [3.956, 8.746, 20.305], [5.727, 7.864, 20.844], [4.335, 2.939, 18.516], [0.572, 9.913, 24.09], [7.573, 9.912, 24.088], [9.323, 0.562, 24.52], [0.462, 4.793, 15.456], [2.387, 2.258, 20.846], [5.873, 4.731, 20.545], [2.285, 0.887, 19.351], [0.475, 5.11, 19.135], [7.573, 0.883, 22.701], [4.286, 3.714, 20.514], [7.592, 8.685, 20.341], [9.322, 8.621, 24.458], [0.486, 8.903, 20.402], [0.86, 2.257, 18.769], [7.574, 4.666, 24.088], [7.717, 7.528, 18.684], [9.322, 5.815, 24.517], [6.686, 10.17, 19.542], [0.573, 4.664, 24.094], [5.698, 2.118, 20.785], [5.822, 3.375, 24.46], [3.517, 7.787, 18.666], [0.573, 0.881, 22.7], [0.575, 6.13, 22.701], [2.321, 3.374, 24.465], [9.325, 7.248, 22.988], [4.064, 8.66, 22.506], [0.608, 7.66, 18.662], [4.072, 6.134, 22.7], [9.313, 9.862, 20.351], [3.125, 5.161, 17.637], [5.734, 5.047, 17.502], [3.14, 3.871, 12.369], [9.316, 1.086, 18.021], [1.151, 8.896, 17.088], [0.624, 7.536, 12.527], [6.926, 2.239, 15.425], [2.578, 9.628, 16.462], [4.171, 3.612, 15.842], [4.353, 7.858, 14.731], [0.324, 1.184, 14.583], [8.943, 6.229, 16.838], [4.889, 10.502, 14.387], [10.301, 6.261, 15.663], [5.708, 0.624, 16.838], [7.369, 2.366, 18.63], [3.003, 5.45, 15.055], [5.844, 8.273, 16.911], [8.788, 2.867, 12.051], [9.954, 10.406, 12.838]]}, "run_times": ["melt and quench of 2 cells with the learned potential PET-MAD, 64 runs (163 atoms): 3,244 to 5,828 s each on 4 vCPUs (AMD EPYC, Intel Xeon).", "r²SCAN relaxation, 127 runs (163 atoms): 108 to 819 s each on 16 vCPUs (AMD EPYC, Intel Xeon).", "HSE06 single point, 4 runs (163 atoms): 756 to 891 s each on 16 vCPUs (AMD EPYC)."]}